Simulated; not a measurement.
{"formula": "Cr2MoO6", "space_group": "P4_2/mnm", "property": "band gap and magnetic moments under pressure", "method": {"name": "r²SCAN+U (U = 1 eV on Cr and 2.7 eV on Mo), from cells of slightly less and more volume with the shape and atoms relaxed, at 0 K", "program": "dft", "known_error": "In our tests of r²SCAN on nine mostly stiff crystals without moments, the gap's dE/d ln V was on average 1.0 eV from the measured one and its dE/dP 7 meV per GPa, though a soft crystal's error per GPa can be many times that, and those tests say nothing of a magnet's slopes."}, "notes": ["The remaining notes are on the crystal's structure and ground state.", "In our tests on oxides, the gap in r²SCAN with a U missed measured ones by 0.5 eV on average, and was about as often too wide as too narrow.", "r²SCAN+U can choose the wrong magnetic order, or give one to a crystal that really has none."], "values": {"gap_slope_with_pressure_meV_per_GPa": -11.7, "gap_slope_with_log_volume_eV": 2.64, "least_direct_gap_slope_with_log_volume_eV": 2.37, "log_moment_slope_with_log_volume": 0.29, "hydrostatic_bulk_modulus_GPa": 226}, "structure": {"cell": {"a": 4.582, "c": 8.852}, "sites": [["Cr", "4e", 0, 0, 0.3351], ["Mo", "2a", 0, 0, 0], ["O", "4f", 0.3001, 0.3001, 0], ["O", "8j", 0.3045, 0.3045, 0.3397]], "relaxed_in": "r²SCAN+U (U = 1 eV on Cr and 2.7 eV on Mo)", "starting_structure": "a guess, made by putting other elements into another crystal's structure, and relaxing or resizing it with learned potentials"}, "ground_state": {"method": "r²SCAN+U", "program": "dft", "energy_above_hull_meV_per_atom": 12, "band_gap_eV": 1.14, "magnetic_order": "antiferromagnetic"}, "notes_on_the_results": {"notes": ["With 2% less and more volume (steps of 0.02 in ln V), and the shape and atoms relaxed, in the same magnetic order, the pressure changes by +4.74 and −4.30 GPa, which is a bulk modulus of 226 GPa. Each 1% of volume changes a by 0.37% and c by 0.26%.", "The r²SCAN+U gap changes by −53 meV when squeezed and by +52 meV when stretched, so dE/d ln V is 2.64 eV and dE/dP is −11.7 meV per GPa.", "The least direct gap changes by −48 meV when squeezed and by +47 meV when stretched, so its dE/d ln V is 2.37 eV and its dE/dP is −10.5 meV per GPa.", "The integral of the spin density's size, which is 0.67 μB per atom, changes by −0.59% when squeezed and by +0.58% when stretched, so d ln m/d ln V is 0.29."]}, "run_times": {"this_property": ["r²SCAN+U relaxation in a fixed cell, 5 runs (18 atoms, 192 k-points, spin-polarised): from 19 s (1 step) to 34 s (4 steps) on 16 vCPUs (AMD EPYC), summing to 2.3 min.", "r²SCAN+U single point with band energies, 3 runs (18 atoms, 192 k-points, bands at 33 k-points, spin-polarised): 22 to 23 s each on 16 vCPUs (AMD EPYC), summing to 67 s.", "Together these used 54 vCPU-minutes."]}}